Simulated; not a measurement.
{"material": "amorphous Si₀.₆Ta₀.₄O₁.₆N₀.₄ on monolayer WS₂", "family": "amorphous insulators on monolayer channels", "design": {"channel": "WS2", "host": "Si", "guest": "Ta", "share": 0.4, "nitrogen": 0.2}, "what": "one periodic stack of amorphous Si₀.₆Ta₀.₄O₁.₆N₀.₄ and monolayer WS₂, with two interfaces", "formula": "Ta16W12H8N16O68S24Si24", "method": "A stack is periodic, with one perfect trigonal prismatic sheet of 12 formula units between the two faces of a film of the insulator. The film was melted and quenched alone by the learned potential PET-MAD, with every mass set to 25 u, and four hydrogens on each face, which extra anions balance (two H₂O in an oxide). Restraints kept it within 21 Å, the anions apart, and each hydrogen on an anion near its face. That potential, with D3's dispersion, laid the sheet on the film and set the stack's height. Then r²SCAN+rVV10 relaxed its atoms for up to about eight steps at Γ, and r²SCAN at one other k-point lined up the sheet and the film's middle by the potentials at their atoms. The insulator's edges are medians over 6 cells of the glass alone, which PET-MAD quenched and r²SCAN relaxed. They are from PBE0 with 1/ε∞ of exact exchange, in one snapshot of PET-MAD's zero-point and 300 K vibrations. The sheet is cut from the 2H crystal, as r²SCAN+rVV10 relaxes that. Its edges are the free sheet's in HSE06, each moved as spin–orbit coupling moves r²SCAN's. The code is our DFT code, but for the crystal, the spin–orbit shifts and the glass's ε∞, which are VASP's.", "check_against_measurements": {"summary": "This method failed its check, against 20 barriers for holes by photoemission on MoS₂ and WS₂ of one or more layers. A change of insulator was 1.31 eV off (root mean square), where 0.5 was allowed and predicting no change gives 1.28. The values were 1.0 eV off, and the worst, one each of TiO₂ and ZnO, 2.5 eV. Three changes of channel on silica were 0.95 eV off, against 0.57. Six conduction edges by internal photoemission were from 0.4 eV too low to 1.4 eV too high. These figures are from before hydrogen was tethered to the anions in the melt. The channel's gap, which the barrier for electrons subtracts, is unchecked, as are the density, the permittivity and the bonds.", "properties": {}}, "caveats": ["The barriers rest on the dipoles of the film's faces, which the potential and the assumed amount of hydrogen set, and the standard errors leave that out. The potential feels no long-range field, and nothing keeps a film unpolarised. So a stack's barriers are for the film's middle, between faces whose own can differ by 2 eV. An insulator that is grown on a sheet may meet it quite differently, and its screening of the sheet's gap isn't included.", "A stack has a gap if r²SCAN gives it over 0.3 eV at its one k-point. The others are averaged in, and the mean is unsound if they are the majority.", "By our own rule, a cell is partly crystallised if its cations' strongest Bragg peak is over half a perfect crystal's. Glassy ones have 0.15 to 0.4 of it, and some lie between.", "The hybrid's gaps of these glasses can miss those of real films by about 2 eV either way. Silica's is 9.9 eV against a measured 8.9 (Afanas'ev and Stesmans, 2000).", "The quick quench leaves defects in some films, such as molecules of water, or silicon with under four anions."], "against_photoemission": "This very pair wasn't compared. In the check's SiO₂ on monolayer WS₂, the barrier for holes is 0.97 eV above one group's measured value. In the check's SiO₂ on multilayer WS₂, the insulator's conduction edge over the channel's valence edge is 0.59 eV above one group's measured value, and the barrier for holes is 0.85 eV above one group's measured value. Nitrogen moves the valence edge, and this design may miss by another amount.", "this_stack": {"electron_barrier_ev": 0.795, "hole_barrier_ev": 2.585, "r2scan_gap_at_one_k_point_ev": 1.894}, "mean_of_all_stacks": {"electron_barrier_ev": 1.044, "hole_barrier_ev": 2.334, "percent_with_a_gap": 81.25}, "partly_crystallised": false, "strongest_bragg_peak_of_the_cations": 0.185, "closest_pair_across_without_hydrogen": {"atoms": "S–N", "angstrom": 2.99}, "hydrogens_on_no_anion": 0, "oxygens_with_two_or_more_hydrogens": 1, "silicons_with_under_four_anions": 0, "quench_ps": 13.8, "structure_from_learned_potential": {"lattice_angstrom": [[10.97, 0.0, 0.0], [-5.485, 9.5, 0.0], [0.0, 0.0, 26.954]], "sites_fractional": [["W", 0.1564, 0.6474, 0.0481], ["S", 0.8235, 0.3137, 0.9904], ["S", 0.8227, 0.3151, 0.1065], ["W", 0.3231, 0.9812, 0.0482], ["S", 0.9896, 0.6476, 0.9901], ["S", 0.9896, 0.6469, 0.1058], ["W", 0.1567, 0.1477, 0.0491], ["S", 0.823, 0.8149, 0.9909], ["S", 0.8221, 0.8127, 0.1062], ["W", 0.3226, 0.4814, 0.0484], ["S", 0.988, 0.1453, 0.9927], ["S", 0.9898, 0.1479, 0.1072], ["W", 0.4891, 0.8143, 0.0484], ["S", 0.1555, 0.4801, 0.9905], ["S", 0.1565, 0.482, 0.1066], ["W", 0.4897, 0.3148, 0.0483], ["S", 0.1559, 0.9814, 0.9905], ["S", 0.1568, 0.9807, 0.1062], ["W", 0.6552, 0.6467, 0.0484], ["S", 0.322, 0.3143, 0.9905], ["S", 0.3237, 0.3157, 0.1066], ["W", 0.8217, 0.9803, 0.0495], ["S", 0.4893, 0.6478, 0.9904], ["S", 0.4894, 0.6481, 0.1064], ["W", 0.6563, 0.148, 0.0486], ["S", 0.3229, 0.8142, 0.9901], ["S", 0.3223, 0.8146, 0.1062], ["W", 0.8225, 0.4805, 0.0481], ["S", 0.4901, 0.1482, 0.9903], ["S", 0.4892, 0.1482, 0.1064], ["W", 0.9901, 0.814, 0.0484], ["S", 0.656, 0.481, 0.9902], ["S", 0.6565, 0.4813, 0.1063], ["W", 0.9895, 0.3144, 0.0489], ["S", 0.6566, 0.9811, 0.9909], ["S", 0.6548, 0.9811, 0.1069], ["Si", 0.2883, 0.9585, 0.3119], ["O", 0.9361, 0.2023, 0.7979], ["O", 0.6359, 0.6683, 0.7314], ["Ta", 0.8886, 0.0771, 0.5196], ["O", 0.4851, 0.5289, 0.4333], ["O", 0.7857, 0.4083, 0.3106], ["O", 0.5674, 0.6266, 0.5292], ["O", 0.9897, 0.8085, 0.1996], ["Ta", 0.3226, 0.6471, 0.8286], ["Si", 0.3983, 0.1669, 0.5263], ["O", 0.5701, 0.2595, 0.4128], ["Si", 0.7669, 0.6389, 0.7234], ["O", 0.7595, 0.9367, 0.4033], ["O", 0.0248, 0.8798, 0.6035], ["N", 0.0243, 0.0765, 0.4491], ["Si", 0.7083, 0.7622, 0.2873], ["O", 0.353, 0.2337, 0.7448], ["Ta", 0.7714, 0.4285, 0.807], ["O", 0.269, 0.0769, 0.4876], ["O", 0.9464, 0.4469, 0.6625], ["O", 0.8289, 0.6642, 0.516], ["Si", 0.8835, 0.7387, 0.6225], ["Ta", 0.7587, 0.3878, 0.6524], ["Ta", 0.1953, 0.5747, 0.5663], ["O", 0.1867, 0.4668, 0.622], ["O", 0.7741, 0.3835, 0.4922], ["O", 0.9942, 0.4375, 0.5533], ["Ta", 0.0792, 0.7278, 0.7782], ["O", 0.0271, 0.6058, 0.4675], ["Ta", 0.4193, 0.4778, 0.4921], ["Si", 0.8992, 0.2306, 0.8531], ["Ta", 0.648, 0.0333, 0.7074], ["Si", 0.9994, 0.857, 0.2564], ["O", 0.8439, 0.3443, 0.8508], ["O", 0.3698, 0.735, 0.592], ["N", 0.0951, 0.3677, 0.7185], ["N", 0.5176, 0.3859, 0.3375], ["O", 0.7168, 0.6961, 0.3411], ["Ta", 0.9323, 0.5633, 0.5303], ["O", 0.1568, 0.6338, 0.3803], ["O", 0.1794, 0.8716, 0.3566], ["Si", 0.9826, 0.195, 0.7413], ["O", 0.7628, 0.083, 0.8738], ["O", 0.08, 0.1214, 0.7456], ["O", 0.4544, 0.0476, 0.7261], ["O", 0.961, 0.7336, 0.2979], ["O", 0.6959, 0.4859, 0.6931], ["O", 0.7873, 0.8827, 0.5125], ["O", 0.2252, 0.3022, 0.4698], ["N", 0.031, 0.2786, 0.894], ["O", 0.2794, 0.536, 0.5135], ["Si", 0.2068, 0.1497, 0.4511], ["Ta", 0.8857, 0.3103, 0.3291], ["Si", 0.4319, 0.8412, 0.6376], ["Si", 0.2918, 0.947, 0.7056], ["O", 0.8822, 0.4015, 0.7558], ["O", 0.6623, 0.6135, 0.2565], ["O", 0.7472, 0.0964, 0.554], ["O", 0.7309, 0.511, 0.8629], ["O", 0.2954, 0.1845, 0.3996], ["O", 0.0292, 0.1176, 0.5651], ["Si", 0.2016, 0.5366, 0.3472], ["O", 0.8247, 0.1436, 0.2738], ["N", 0.5345, 0.8252, 0.6823], ["O", 0.6823, 0.283, 0.5925], ["N", 0.8612, 0.6352, 0.7743], ["O", 0.4673, 0.049, 0.8426], ["Ta", 0.6867, 0.5166, 0.3141], ["Si", 0.6206, 0.1216, 0.5738], ["Si", 0.2144, 0.1602, 0.7105], ["N", 0.9186, 0.387, 0.4021], ["N", 0.21, 0.0257, 0.677], ["N", 0.0651, 0.4341, 0.3096], ["Si", 0.0094, 0.5693, 0.4099], ["Si", 0.4582, 0.8054, 0.318], ["Ta", 0.3951, 0.1243, 0.7913], ["O", 0.6843, 0.2235, 0.6869], ["N", 0.2034, 0.2461, 0.6582], ["O", 0.4108, 0.6698, 0.7664], ["N", 0.1771, 0.9731, 0.2682], ["O", 0.5084, 0.874, 0.3727], ["Si", 0.4469, 0.2373, 0.3712], ["O", 0.4621, 0.3305, 0.5133], ["O", 0.8775, 0.7488, 0.6823], ["O", 0.1182, 0.6969, 0.5543], ["O", 0.1537, 0.6683, 0.8313], ["O", 0.5923, 0.2888, 0.7897], ["O", 0.5066, 0.107, 0.5316], ["N", 0.2222, 0.9252, 0.7664], ["O", 0.3752, 0.8796, 0.2927], ["O", 0.9705, 0.9112, 0.3677], ["Si", 0.9283, 0.0153, 0.3945], ["O", 0.305, 0.1696, 0.8416], ["O", 0.2129, 0.4408, 0.3914], ["O", 0.602, 0.8291, 0.2877], ["O", 0.2997, 0.8461, 0.6634], ["O", 0.3167, 0.1333, 0.5795], ["N", 0.8353, 0.0948, 0.7074], ["Ta", 0.7298, 0.2594, 0.4408], ["Si", 0.4931, 0.6726, 0.7154], ["N", 0.9764, 0.1766, 0.3679], ["O", 0.4112, 0.1076, 0.3329], ["Ta", 0.1532, 0.0769, 0.6144], ["O", 0.3522, 0.6384, 0.3211], ["O", 0.5467, 0.0084, 0.62], ["Si", 0.0167, 0.4686, 0.7182], ["O", 0.8616, 0.5835, 0.6045], ["O", 0.7553, 0.7499, 0.5969], ["Si", 0.0093, 0.7917, 0.3548], ["O", 0.3801, 0.5268, 0.6871], ["O", 0.7132, 0.1431, 0.3675], ["N", 0.1176, 0.6416, 0.7283], ["O", 0.8645, 0.8881, 0.2661], ["O", 0.284, 0.4826, 0.8524], ["O", 0.9273, 0.6478, 0.3868], ["O", 0.6361, 0.0559, 0.452], ["O", 0.9051, 0.2265, 0.4749], ["Ta", 0.0587, 0.29, 0.4242], ["Si", 0.2195, 0.4058, 0.6718], ["Ta", 0.5838, 0.9714, 0.8433], ["N", 0.473, 0.7894, 0.8667], ["Si", 0.6499, 0.995, 0.3981], ["O", 0.6241, 0.9759, 0.7766], ["Si", 0.7325, 0.726, 0.5373], ["H", 0.8925, 0.1121, 0.2689], ["H", 0.9048, 0.782, 0.1809], ["H", 0.227, 0.0427, 0.2403], ["H", 0.7357, 0.0562, 0.2783], ["H", 0.1279, 0.359, 0.884], ["H", 0.0412, 0.1985, 0.9076], ["H", 0.7313, 0.5986, 0.8627], ["H", 0.271, 0.2351, 0.8384]]}, "structure_after_r2scan": {"lattice_angstrom": [[10.97, 0.0, 0.0], [-5.485, 9.5, 0.0], [0.0, 0.0, 26.954]], "sites_fractional": [["W", 0.1212, 0.6009, 0.0459], ["S", 0.7887, 0.267, 0.987], ["S", 0.7875, 0.2672, 0.1037], ["W", 0.2883, 0.9338, 0.0448], ["S", 0.9549, 0.6004, 0.9871], ["S", 0.9537, 0.6, 0.1036], ["W", 0.1211, 0.1003, 0.0453], ["S", 0.7874, 0.7668, 0.9874], ["S", 0.7873, 0.7658, 0.1037], ["W", 0.2875, 0.434, 0.0457], ["S", 0.9523, 0.0986, 0.9883], ["S", 0.9546, 0.1001, 0.1041], ["W", 0.4539, 0.7667, 0.0456], ["S", 0.1211, 0.4349, 0.988], ["S", 0.1211, 0.434, 0.1042], ["W", 0.4543, 0.2669, 0.0451], ["S", 0.121, 0.9337, 0.9868], ["S", 0.123, 0.9348, 0.1029], ["W", 0.6203, 0.5994, 0.0454], ["S", 0.2872, 0.2675, 0.9871], ["S", 0.2879, 0.2668, 0.1035], ["W", 0.7869, 0.9329, 0.046], ["S", 0.4539, 0.6002, 0.9872], ["S", 0.4543, 0.6003, 0.1039], ["W", 0.6214, 0.1005, 0.0453], ["S", 0.2875, 0.7661, 0.987], ["S", 0.2879, 0.768, 0.1038], ["W", 0.7876, 0.4335, 0.0452], ["S", 0.4552, 0.1006, 0.9867], ["S", 0.4543, 0.1004, 0.1033], ["W", 0.9549, 0.7671, 0.0454], ["S", 0.6209, 0.4335, 0.9869], ["S", 0.6207, 0.4328, 0.1035], ["W", 0.9546, 0.2673, 0.0458], ["S", 0.6206, 0.9329, 0.9874], ["S", 0.6202, 0.9337, 0.1039], ["Si", 0.2956, 0.9685, 0.3116], ["O", 0.9365, 0.2041, 0.7976], ["O", 0.6483, 0.6807, 0.729], ["Ta", 0.8953, 0.0904, 0.5216], ["O", 0.491, 0.5478, 0.4339], ["O", 0.7943, 0.418, 0.3124], ["O", 0.575, 0.6405, 0.531], ["O", 0.9864, 0.8043, 0.2003], ["Ta", 0.2968, 0.6665, 0.8164], ["Si", 0.4109, 0.1855, 0.5275], ["O", 0.5787, 0.2671, 0.413], ["Si", 0.7788, 0.6509, 0.7237], ["O", 0.769, 0.9458, 0.4033], ["O", 0.038, 0.8949, 0.604], ["N", 0.0352, 0.0884, 0.4493], ["Si", 0.7164, 0.7717, 0.2886], ["O", 0.371, 0.2569, 0.7433], ["Ta", 0.788, 0.442, 0.8127], ["O", 0.2827, 0.0925, 0.4887], ["O", 0.9801, 0.5068, 0.6736], ["O", 0.8354, 0.6756, 0.5164], ["Si", 0.8969, 0.7536, 0.6232], ["Ta", 0.7895, 0.4124, 0.6557], ["Ta", 0.2037, 0.5897, 0.5675], ["O", 0.1923, 0.4818, 0.6233], ["O", 0.7837, 0.3944, 0.4923], ["O", 0.9998, 0.4512, 0.5567], ["Ta", 0.0887, 0.7576, 0.7839], ["O", 0.0355, 0.6144, 0.468], ["Ta", 0.4277, 0.4937, 0.4928], ["Si", 0.8993, 0.2225, 0.8543], ["Ta", 0.6645, 0.045, 0.7068], ["Si", 0.0044, 0.8612, 0.2562], ["O", 0.8387, 0.3332, 0.8538], ["O", 0.3759, 0.7522, 0.5928], ["N", 0.1003, 0.3755, 0.719], ["N", 0.5286, 0.3997, 0.3396], ["O", 0.7263, 0.7084, 0.3428], ["Ta", 0.9394, 0.5755, 0.5308], ["O", 0.1636, 0.6431, 0.3806], ["O", 0.1874, 0.8808, 0.3563], ["Si", 0.9919, 0.2019, 0.7422], ["O", 0.7668, 0.0716, 0.8738], ["O", 0.0964, 0.136, 0.7472], ["O", 0.4742, 0.0761, 0.7245], ["O", 0.967, 0.7404, 0.2989], ["O", 0.7093, 0.4972, 0.6936], ["O", 0.7951, 0.8959, 0.5136], ["O", 0.2344, 0.3144, 0.4707], ["N", 0.0373, 0.2738, 0.8928], ["O", 0.2858, 0.5483, 0.5146], ["Si", 0.2169, 0.1617, 0.4521], ["Ta", 0.8928, 0.3181, 0.3293], ["Si", 0.4417, 0.8563, 0.6391], ["Si", 0.3106, 0.9704, 0.7063], ["O", 0.8992, 0.4174, 0.7625], ["O", 0.6692, 0.622, 0.2584], ["O", 0.7565, 0.1116, 0.5566], ["O", 0.7692, 0.5381, 0.868], ["O", 0.3058, 0.197, 0.4006], ["O", 0.0384, 0.1333, 0.5658], ["Si", 0.2091, 0.5469, 0.3473], ["O", 0.8284, 0.1538, 0.273], ["N", 0.5467, 0.8372, 0.6811], ["O", 0.7032, 0.3044, 0.5959], ["N", 0.8748, 0.6494, 0.7742], ["O", 0.4864, 0.0793, 0.8422], ["Ta", 0.6975, 0.5286, 0.3162], ["Si", 0.634, 0.1428, 0.5771], ["Si", 0.2295, 0.1789, 0.7109], ["N", 0.9251, 0.3965, 0.4025], ["N", 0.2259, 0.0447, 0.6768], ["N", 0.0715, 0.4422, 0.3105], ["Si", 0.0167, 0.5788, 0.4104], ["Si", 0.4666, 0.8159, 0.3191], ["Ta", 0.4127, 0.1477, 0.7911], ["O", 0.7246, 0.2456, 0.6879], ["N", 0.2111, 0.2604, 0.6586], ["O", 0.4275, 0.6836, 0.7658], ["N", 0.1829, 0.9765, 0.2668], ["O", 0.5158, 0.8824, 0.3743], ["Si", 0.4558, 0.2476, 0.3718], ["O", 0.474, 0.3482, 0.5128], ["O", 0.8925, 0.7613, 0.683], ["O", 0.1259, 0.7107, 0.5532], ["O", 0.1493, 0.7234, 0.8429], ["O", 0.6078, 0.3194, 0.7921], ["O", 0.5226, 0.1297, 0.5338], ["N", 0.2404, 0.9485, 0.7659], ["O", 0.3859, 0.8918, 0.2937], ["O", 0.9814, 0.9237, 0.3678], ["Si", 0.9383, 0.0266, 0.3951], ["O", 0.3077, 0.1802, 0.8389], ["O", 0.2211, 0.4509, 0.3913], ["O", 0.6114, 0.8402, 0.2893], ["O", 0.3097, 0.8568, 0.6674], ["O", 0.3294, 0.1545, 0.5805], ["N", 0.8484, 0.0938, 0.7071], ["Ta", 0.7382, 0.2678, 0.4415], ["Si", 0.5043, 0.6849, 0.7149], ["N", 0.9852, 0.1881, 0.369], ["O", 0.4168, 0.1195, 0.3323], ["Ta", 0.1643, 0.0925, 0.6153], ["O", 0.3595, 0.6489, 0.3213], ["O", 0.5554, 0.0263, 0.6222], ["Si", 0.04, 0.4903, 0.7282], ["O", 0.8765, 0.5994, 0.6047], ["O", 0.7674, 0.7632, 0.598], ["Si", 0.0173, 0.8021, 0.3553], ["O", 0.3883, 0.5402, 0.6861], ["O", 0.7219, 0.1511, 0.369], ["N", 0.1584, 0.6509, 0.7512], ["O", 0.8717, 0.8953, 0.2666], ["O", 0.2344, 0.4974, 0.8403], ["O", 0.935, 0.6584, 0.3877], ["O", 0.6451, 0.0636, 0.4536], ["O", 0.9138, 0.2369, 0.4755], ["Ta", 0.0692, 0.3016, 0.4251], ["Si", 0.2266, 0.4193, 0.6726], ["Ta", 0.5851, 0.981, 0.8422], ["N", 0.4535, 0.8007, 0.8591], ["Si", 0.6583, 0.0029, 0.3996], ["O", 0.6309, 0.9921, 0.775], ["Si", 0.7411, 0.7391, 0.5384], ["H", 0.8995, 0.1361, 0.259], ["H", 0.8973, 0.7711, 0.1837], ["H", 0.2322, 0.045, 0.2385], ["H", 0.7472, 0.0607, 0.2792], ["H", 0.1289, 0.3612, 0.8813], ["H", 0.0551, 0.1972, 0.9053], ["H", 0.7775, 0.6285, 0.8729], ["H", 0.2531, 0.2257, 0.8332]]}, "definitions": "The barrier for holes is the channel's valence edge less the insulator's, and that for electrons is the insulator's conduction edge less the channel's. By our own rule, the glass's valence edge passes over one filled level for every 20 anions, which in oxides usually puts it 0.2 to 0.7 eV under the highest, and with nitrogen can put it further. Its conduction edge passes over up to as many empty levels that are spread over fewer than ten atoms.", "run_times": ["r²SCAN and HSE06 on the channel in our DFT code, 2 runs (3 to 12 atoms): 22 to 28 s each on 16 vCPUs (AMD EPYC, Intel Xeon).", "melt, quench and vibrations of the glass with PET-MAD, 6 runs (105 atoms): 845 to 952 s each on 4 vCPUs (Intel Xeon).", "r²SCAN relaxation of the glass in our DFT code, 6 runs (105 atoms): 141 to 367 s each on 16 vCPUs (AMD EPYC, Intel Xeon).", "levels of the glass in our DFT code, once with HSE06 and twice with dielectric-dependent PBE0, 6 runs (105 atoms): 187 to 433 s each on 16 vCPUs (AMD EPYC, Intel Xeon).", "melt and quench of the film with PET-MAD, 16 runs (132 atoms): 909 to 2,405 s each on 4 vCPUs (AMD EPYC, Intel Xeon).", "relaxation of the sheet on the film with PET-MAD and D3, 16 runs (168 atoms): 237 to 1,228 s each on 4 vCPUs (AMD EPYC, Intel Xeon).", "r²SCAN+rVV10 relaxation of the stack in our DFT code, 16 runs (168 atoms): 63 to 163 s each on 16 vCPUs (AMD EPYC, Intel Xeon)."]}